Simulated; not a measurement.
{"formula": "Pb4Bi2Po2S5", "space_group": "R-3m", "property": "one free layer's structure and bands, and the energy to peel it off the crystal", "method": {"name": "r²SCAN+rVV10, with HSE06 for the gap that is marked so", "program": "dft", "known_error": "In our tests its exfoliation energies lay within the wide scatter of measurements for three crystals and 35% under the one measurement for a fourth, the gaps of 11 monolayers were on average a fifth narrower than tunnelling spectra give on a substrate (which itself narrows them), and the ionisation energies of three dichalcogenides were within 0.15 eV of the usual values on a substrate, so that with the narrow gaps their affinities came out 0.4 to 0.6 eV too large, while wide-gap BN's ionisation energy was 1.5 eV too small. Those tests were all without HSE06."}, "notes": ["The layer's other figures leave out spin–orbit coupling.", "The layer was relaxed with about 14 Å of vacuum between its images, keeping its symmetry, and wasn't tested for distortions or unstable vibrations. Its cell is converged to about 0.3% by its stress, with any steps made between relaxations in fixed cells.", "The space group and the ground state are the bulk crystal's, as are the sizes of the errors in the later notes, though their warnings about the method hold for the layer too.", "The remaining notes are on the crystal's structure and ground state.", "Nearly all the compounds of Po from which the hull is built are copies of like elements' compounds, so a missing competing phase is likelier than usual.", "Without spin–orbit coupling, the gap in r²SCAN+rVV10 of a compound of Pb, Bi or Po can be far wider than the real one, as it is in PbTe and Bi₂Te₃.", "With spin–orbit coupling a gap in r²SCAN+rVV10 is usually too narrow, so it needn't be nearer the real one than the gap without."], "caution": "Some of these results are doubtful; see the notes after them.", "values": {"exfoliation_energy_meV_per_Å2": 21.7, "exfoliation_energy_meV_per_atom": 26, "layer_band_gap_eV": 0.83, "layer_gap_is_direct": null, "layer_least_direct_gap_eV": 0.87, "layer_least_direct_gap_at": "Γ", "layer_band_gap_hse06_eV": 1.05, "layer_band_gap_with_spin_orbit_eV": 0.0, "layer_ionisation_energy_eV": 4.9, "layer_electron_affinity_eV": 4.07, "layer_magnetic_order": "none", "layer_thickness_between_outermost_nuclei_Å": 20.8, "layer_strain_when_freed_percent": -0.2, "layer_spacing_in_the_crystal_Å": 23.91, "shortest_contact_between_layers_Å": 3.99}, "structure": {"free_layer": {"layer_group_in_its_standard_setting": "p-3m1", "cell": {"a": 4.245, "b": 4.245, "gamma": 120.0}, "columns": ["element", "x", "y", "height_Å"], "atoms": [["Pb", 0.0, 0.0, -5.092], ["Pb", 0.3333, 0.6667, -1.697], ["Pb", 0.6667, 0.3333, 1.697], ["Pb", 0.0, 0.0, 5.092], ["Bi", 0.6667, 0.3333, -8.522], ["Bi", 0.3333, 0.6667, 8.522], ["Po", 0.0, 0.0, -10.399], ["Po", 0.0, 0.0, 10.399], ["S", 0.3333, 0.6667, -6.772], ["S", 0.6667, 0.3333, -3.391], ["S", 0.0, 0.0, 0.0], ["S", 0.3333, 0.6667, 3.391], ["S", 0.6667, 0.3333, 6.772]], "relaxed_in": "r²SCAN+rVV10"}, "bulk_crystal": {"cell": {"a": 4.252, "c": 71.733}, "sites": [["Pb", "6c", 0, 0, 0.0708], ["Pb", "6c", 0, 0, 0.3097], ["Bi", "6c", 0, 0, 0.4518], ["Po", "6c", 0, 0, 0.1447], ["S", "3a", 0, 0, 0], ["S", "6c", 0, 0, 0.2391], ["S", "6c", 0, 0, 0.3805]], "relaxed_in": "r²SCAN+rVV10", "starting_structure": "a guess, made by putting other elements into another crystal's structure, with its cell estimated from like compounds, by learned potentials and a fit to DFT's volumes"}}, "ground_state": {"method": "r²SCAN+rVV10", "program": "dft", "energy_above_hull_meV_per_atom": 2, "magnetic_order": "none"}, "notes_on_the_results": {"notes": ["The layer's gap comes out indirect, with its valence top at a point 0.1 of the way from Γ to M and its conduction bottom at Γ, but by under 0.1 eV, too little for the method to settle.", "In HSE06, by the DFT code, at the same positions and without spin–orbit coupling, the layer's gap is 1.05 eV, direct or nearly so. The crystal's gap in HSE06 is 0.70 eV.", "In the DFT code's r²SCAN+rVV10, the layer's gap is none, or under 0.05 eV, with spin–orbit coupling and 0.83 eV without. The coupling may have inverted the bands, which wasn't tested.", "The shortest contact between the crystal's layers is Po–Po, which may be partly a chemical bond, unlike those in the van der Waals crystals of our tests.", "The remaining notes are on the crystal's structure and ground state.", "Spin–orbit coupling takes the ground state's density of states at the Fermi level from 0.00 to 0.02 per eV per atom."]}, "run_times": {"this_property": ["r²SCAN+rVV10 single point, 7 runs (13 atoms): from 36 s (36 k-points, cell with vacuum) to 86 s (64 k-points, cell with vacuum) on 4 vCPUs (Intel Xeon), summing to 7.4 min.", "r²SCAN+rVV10 single point (13 atoms, 128 k-points): 46 s on 16 vCPUs (Intel Xeon).", "r²SCAN+rVV10 relaxation in a fixed cell, 3 runs (13 atoms, 64 k-points, cell with vacuum): from 39 s (4 steps) to 64 s (5 steps) on 16 vCPUs (Intel Xeon), summing to 2.5 min.", "r²SCAN+rVV10 single point with band energies, 4 runs (13 atoms, 64 k-points, cell with vacuum): from 19 s (bands at 21 k-points) to 27 s (bands at 52 k-points) on 16 vCPUs (Intel Xeon), summing to 90 s.", "r²SCAN+rVV10 single point with band energies, 2 runs (13 atoms, 64 k-points, bands at 4 k-points, cell with vacuum): 47 to 55 s each on 4 vCPUs (Intel Xeon).", "HSE06 single point with band energies, 2 runs (13 atoms, 49 k-points): 72 s (bands at 3 k-points) and 95 s (bands at 4 k-points, cell with vacuum) on 16 vCPUs (Intel Xeon).", "r²SCAN+rVV10+SOC single point with band energies (13 atoms, 36 k-points, bands at 10 k-points, cell with vacuum): 1.8 min on 16 vCPUs (Intel Xeon).", "Together these used 3.1 vCPU-hours."]}}